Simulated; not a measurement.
{"formula": "CuSbBO5", "space_group": "C2/c", "property": "band gap and magnetic moments under pressure", "method": {"name": "r²SCAN, from cells of slightly less and more volume with the shape and atoms relaxed, at 0 K", "program": "dft", "known_error": "In our tests of r²SCAN on nine mostly stiff crystals without moments, the gap's dE/d ln V was on average 1.0 eV from the measured one and its dE/dP 7 meV per GPa, though a soft crystal's error per GPa can be many times that, and those tests say nothing of a magnet's slopes."}, "notes": ["The slopes leave out spin–orbit coupling, which can change them.", "The remaining notes are on the crystal's structure and ground state.", "r²SCAN can choose the wrong magnetic order, or give one to a crystal that really has none."], "caution": "Some of these results are doubtful; see the notes after them.", "structure": {"cell": {"a": 6.759, "b": 7.81, "c": 7.136, "beta": 117.69}, "sites": [["Cu", "4e", 0, 0.3526, 0.25], ["Sb", "4a", 0, 0, 0], ["B", "4e", 0, 0.6776, 0.25], ["O", "4e", 0, 0.1082, 0.25], ["O", "8f", 0.0855, 0.2242, 0.6321], ["O", "8f", 0.1737, 0.4523, 0.891]], "relaxed_in": "r²SCAN", "starting_structure": "a calculated one from the Alexandria database"}, "values": {"gap_slope_with_pressure_meV_per_GPa": null, "gap_slope_with_log_volume_eV": null, "least_direct_gap_slope_with_log_volume_eV": 0.85, "log_moment_slope_with_log_volume": 0.02, "hydrostatic_bulk_modulus_GPa": 119}, "ground_state": {"method": "r²SCAN", "program": "dft", "energy_above_hull_meV_per_atom": 92, "band_gap_eV": 1.28, "band_gap_with_spin_orbit_eV": 1.27, "magnetic_order": "antiferromagnetic"}, "notes_on_the_results": {"notes": ["With 2% less and more volume (steps of 0.02 in ln V), and the shape and atoms relaxed, in the same magnetic order, the pressure changes by +2.47 and −2.31 GPa, which is a bulk modulus of 119 GPa. Each 1% of volume changes a by 0.66%, b by 0.08% and c by 0.43%, and the angles too.", "The r²SCAN gap changes by −29 meV when squeezed and by +15 meV when stretched. Those make no single slope, as the top of the valence bands moves to another k-point when stretched. The squeezed side alone gives a dE/d ln V of 1.44 eV and the stretched side 0.76, and neither counts as a result.", "The least direct gap changes by −20 meV when squeezed and by +14 meV when stretched, so its dE/d ln V is 0.85 eV and its dE/dP is −7.1 meV per GPa.", "The integral of the spin density's size, which is 0.13 μB per atom, changes by −0.06% when squeezed and by +0.04% when stretched, so d ln m/d ln V is 0.02.", "A small strain leads to a lower energy, so the structure may be unstable, and these results are for it with its symmetry kept.", "A slope of under 1 eV in the volume is within the method's error, so even its sign is unsure.", "The remaining notes are on the crystal's structure and ground state.", "Without a U, the gap in r²SCAN of a compound with moments on an open d shell can be several times too narrow."]}, "run_times": {"this_property": ["r²SCAN relaxation in a fixed cell, 7 runs (16 atoms, 256 k-points, spin-polarised): from 33 s (2 steps) to 93 s (5 steps) on 16 vCPUs (AMD EPYC), summing to 7.2 min.", "r²SCAN single point with band energies, 3 runs (16 atoms, 256 k-points, bands at 45 k-points, spin-polarised): 21 to 23 s each on 16 vCPUs (AMD EPYC), summing to 66 s.", "Together these used 2.2 vCPU-hours."]}}